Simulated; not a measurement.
{"formula": "Ga8As7P", "space_group": "F-43m", "property": "point defect", "of": {"defect": "As on Ga's site", "site": ["Ga", "16e", 0.1251, 0.1251, 0.1251]}, "method": {"name": "HSE06 supercell at one k-point, with the atoms held where r²SCAN left them after a search in PBEsol, and corrected for its size", "program": "VASP 6.6.1, with our DFT code for the band gap and the permittivities, and pydefect 0.10.1 for the correction", "known_error": "This sort of defect wasn't checked systematically, but donors' levels deeper than 0.1 eV were 0.3 eV from measured ones on average, and anion vacancies' 0.5 eV."}, "notes": ["Only the nearest neighbours are listed, so longer bonds may be left out.", "The remaining notes are on the crystal's structure and ground state.", "The gap in r²SCAN is typically 20 to 30% too narrow, by our tests."], "caution": "Some of these results are doubtful; see the notes after them.", "values": {"host_band_gap_eV": 1.49, "stable_charges": [2, 1, 0], "further_charges_may_be_stable": true, "transition_levels": [{"charges": "+2/+1", "above_valence_band_eV": 0.54, "below_conduction_band_eV": 0.95}, {"charges": "+1/0", "above_valence_band_eV": 0.86, "below_conduction_band_eV": 0.63}]}, "structure": {"cell": {"a": 11.278}, "sites": [["Ga", "16e", 0.1251, 0.1251, 0.1251], ["Ga", "16e", 0.6227, 0.6227, 0.6227], ["As", "4a", 0, 0, 0], ["As", "24g", -0.0001, 0.25, 0.25], ["P", "4b", 0.5, 0.5, 0.5]], "relaxed_in": "r²SCAN", "starting_structure": "an ordered model of a disordered alloy, made by putting other elements into a structure from the Materials Project or the Crystallography Open Database and relaxing it with the learned potential PET-OMat"}, "ground_state": {"method": "r²SCAN", "program": "our DFT code", "energy_above_hull_meV_per_atom": 3, "magnetic_order": "none"}, "notes_on_the_results": {"notes": ["Charges from +2 to 0 were calculated, in a supercell of 64 atoms whose images lie 11.3 Å apart. There, at one mean-value k-point, away from Γ, VASP relaxed nine defect structures with PBEsol, and then, with r²SCAN, the best at each charge that the defect held. A relaxation stops, often at its first step in the second functional, once it is predicted to gain under 4 meV more in the first or 8 meV in the second, and that gain is counted. One that runs out of steps may have up to 50 meV left. The size correction (after Kumagai and Oba) uses a static permittivity of 13.2. Of two sites it is on the one that is lowest at a charge of +2, by 0.22 eV in PBEsol. Its other charges were started only there, and on another site its levels may differ.", "VASP then ran HSE06 on three of the defect's structures and on the perfect cell, with the atoms held. Those are the states that were stable in r²SCAN or might become so, and the hybrid hasn't tested any other charge. The valence-band top is the perfect cell's highest level, moved by r²SCAN's step from its k-point to the true top, and the gap of 1.5 eV is HSE06's by our DFT code.", "As the Fermi level rises through the gap, the defect's charge goes from +2 to +1, then 0. (+2/+1) lies 0.54 eV above the valence-band top and 0.95 eV below the conduction-band bottom. (+1/0) lies 0.86 eV above the valence-band top and 0.63 eV below the conduction-band bottom. No negative state was found to be stable in the gap.", "Counting from the valence-band top, the study from r²SCAN's energies, in the same gap, has (+2/+1) at 0.38 eV; (+1/0) at 0.74 eV.", "At a charge of +2, it has 4 As at 2.47 Å, where Ga had 4 As at 2.44 Å. At a charge of +1, with one unpaired electron and 65% of the atoms' spin on four As, it has 4 As at 2.50 to 2.53 Å, where Ga had 4 As at 2.44 Å. At a charge of 0, it has 4 As at 2.53 to 2.58 Å, where Ga had 4 As at 2.44 Å.", "No run was made at a negative charge, since the search stops where PBEsol shows no level of the defect's own for more electrons, so such a state isn't ruled out."]}, "run_times": {"this_property": ["Our DFT code, r²SCAN single point (16 atoms, 3×3×3 k-mesh): 8 s on 4 vCPUs (AMD EPYC).", "Our DFT code, HSE06 single point (16 atoms, 4×4×4 k-mesh): 50 s on 16 vCPUs (AMD EPYC).", "Our DFT code, r²SCAN single point with band energies (16 atoms, 4×4×4 k-mesh, bands at 4 k-points): 12 s on 4 vCPUs (AMD EPYC).", "Our DFT code, r²SCAN DFPT Γ-point phonons, permittivity and Born charges with their ground state (16 atoms, 4×4×4 k-mesh, 7×7×7 k-mesh for the density and further k-points of its own for the field's response): 97 s on 16 vCPUs (AMD EPYC).", "pydefect, finite-size charge corrections, 9 runs: 2 to 3 s each on 4 vCPUs, summing to 20 s.", "Its runs, timed or not, include those on the perfect crystal, and the semilocal search for the defect's structures."]}}